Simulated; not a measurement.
{"formula": "W3Ni2N", "space_group": "P4_132", "property": "Bader charges", "method": {"name": "r²SCAN, with Bader's analysis of the density", "program": "our DFT code", "known_error": "In our tests on over 100 crystals, our DFT code's and VASP's mean charges of an element differed by 0.01 e in the median, and by about 0.3 e at most, in perchlorates, where our DFT code's match a calculation with all the electrons."}, "notes": ["A Bader charge is not an oxidation state: in a salt it's usually smaller, and in an alloy it also counts how the atoms share the space.", "Our own script averages the atoms' charges, and gives any maximum of the density on a bond between two like atoms of a non-metal or metalloid to those atoms.", "Electrons between the atoms, as in an electride, count as an atom's unless the density has a maximum there.", "The values leave out spin–orbit coupling."], "values": {"mean_charges_e": {"W": 0.8, "Ni": -0.38, "N": -1.65}, "mean_basin_volumes_Å3": {"W": 13.7, "Ni": 11.8, "N": 8.1}}, "structure": {"cell": {"a": 6.625}, "sites": [["W", "12d", 0.125, 0.1998, 0.4498], ["Ni", "8c", 0.0659, 0.0659, 0.0659], ["N", "4a", 0.375, 0.375, 0.375]], "relaxed_in": "r²SCAN", "starting_structure": "a calculated one from the Materials Project"}, "ground_state": {"method": "r²SCAN", "program": "our DFT code", "energy_above_hull_meV_per_atom": 0, "magnetic_order": "none"}, "run_times": {"this_property": ["Our DFT code, r²SCAN single point with Bader charges (24 atoms, 500 k-points): 32 s on 16 vCPUs (AMD EPYC)."]}}